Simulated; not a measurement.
{"formula": "NiAuBi2", "space_group": "P-3m1", "property": "surface energy and work function", "of": {"face": "(1 0 -1 1)", "terminations": ["Ni, with Bi at 1.42 Å beneath it as cut", "Bi, with Au at 0.13 Å beneath it as cut"]}, "method": {"name": "r²SCAN on a slab", "program": "dft", "known_error": "In our r²SCAN tests, work functions were 0.2 eV too low on average and up to 0.7 (37 faces of 16 crystals), and five elements' mean surface energies within 21% of measurement; compounds' are untested."}, "notes": ["The slab has no spin, so any moment that Ni would take up at the face is left out.", "The surface stress is rough: in our test on one face of a metal, it went from 0.8 to 1.9 N/m with the mesh and the thickness.", "The cut breaks 10.4 Ni–Bi (2.77 Å), 6.9 Au–Bi (2.97 Å), 3.5 Bi–Bi (3.40 Å) and 3.5 Ni–Au (2.73 Å) bonds per nm², for the two new faces together.", "The slab's two sides differ, so its energy and stress are their means, and any pair of numbers is in the order of the terminations.", "The slab is bare and stoichiometric. A learned potential (PET-OMat) chose its cut and starting positions, from which r²SCAN relaxed it, with its middle held. A reconstruction may have been missed, and no other thickness was tried.", "The values leave out spin–orbit coupling."], "values": {"mean_surface_energy_J_per_m2": 0.73, "work_function_eV": [4.34, 4.26], "mean_tensile_surface_stress_averaged_over_directions_N_per_m": 0.4, "outer_atoms_move_out_from_slab_middle_A": [{"Ni": -0.53}, {"Bi": -0.05}]}, "structure": {"cell": {"a": 4.36, "c": 5.457}, "sites": [["Ni", "1a", 0, 0, 0], ["Au", "1b", 0, 0, 0.5], ["Bi", "2d", "1/3", "2/3", 0.2098]], "relaxed_in": "r²SCAN", "starting_structure": "a calculated one, made by putting other elements into a structure from the Materials Project or the Crystallography Open Database and relaxing it with the learned potential PET-OMat", "slab": {"atoms": 20, "thickness_A": 15.5, "surface_cell": {"a": 4.36, "b": 6.99, "gamma": 71.8}}}, "ground_state": {"method": "r²SCAN", "program": "dft", "energy_above_hull_meV_per_atom": 0, "magnetic_order": "none"}, "notes_on_the_results": {"notes": ["Another cut of this face gives 0.68 J/m²."]}, "run_times": {"this_property": ["The learned potential PET-OMat, first guess at the structure, which DFT may not use (4 atoms): 7 s on 4 vCPUs (Intel Xeon).", "The learned potential PET-OMat, screening and relaxations of candidate slabs, 3 runs (at most 112 atoms): from 32 s (1 face) to 98 s (12 faces) on 16 vCPUs, summing to 2.8 min.", "r²SCAN relaxation in a fixed cell (16 atoms, 63 k-points, cell with vacuum, 5 steps): 4 s on one H100 GPU.", "r²SCAN relaxation in a fixed cell (40 atoms, 30 k-points, cell with vacuum, 5 steps): 72 s on 16 vCPUs (AMD EPYC).", "r²SCAN single point, 3 runs: from 41 s (4 atoms, 2,340 k-points) to 52 s (16 atoms, 130 k-points, cell with vacuum) on 4 vCPUs (AMD EPYC 9R45), summing to 2.3 min.", "r²SCAN single point (40 atoms, 56 k-points, cell with vacuum): 59 s on 16 vCPUs (AMD EPYC).", "r²SCAN relaxation in a fixed cell, 3 runs (cell with vacuum, 5 steps): from 14 s (12 atoms, 81 k-points) to 58 s (20 atoms, 81 k-points) on 16 vCPUs (AMD EPYC), summing to 1.9 min.", "r²SCAN single point, 3 runs: from 14 s (4 atoms, 2,028 k-points) to 42 s (4 atoms, 2,184 k-points) on 4 vCPUs (AMD EPYC), summing to 83 s.", "r²SCAN single point, 3 runs: from 23 s (8 atoms, 1,248 k-points) to 81 s (20 atoms, 104 k-points, cell with vacuum) on 16 vCPUs (AMD EPYC), summing to 2.7 min.", "Together these used 2.8 vCPU-hours and 4 s of an H100.", "These runs were for 5 cuts of its faces together."]}}